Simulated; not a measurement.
{"formula": "Sc4InN3", "space_group": "P6_3/mmc", "property": "surface energy and work function", "of": {"face": "(0 0 0 1)", "terminations": ["In, with Sc at 2.54 Å beneath it as cut", "Sc, with N at 1.12 Å beneath it as cut"]}, "method": {"name": "r²SCAN on a slab", "program": "dft", "known_error": "In our r²SCAN tests, work functions were 0.2 eV too low on average and up to 0.7 (37 faces of 16 crystals), and five elements' mean surface energies within 21% of measurement; compounds' are untested."}, "notes": ["The surface stress is rough: in our test on one face of a metal, it went from 0.8 to 1.9 N/m with the mesh and the thickness.", "The cut breaks 33.3 Sc–In (3.15 Å) bonds per nm², for the two new faces together.", "The slab's two sides differ, so its energy and stress are their means, and any pair of numbers is in the order of the terminations.", "The slab is bare and stoichiometric. A learned potential (PET-OMat) chose its cut and starting positions, from which r²SCAN relaxed it, with its middle held. A reconstruction may have been missed, and no other thickness was tried."], "values": {"mean_surface_energy_J_per_m2": 1.73, "work_function_eV": [4.36, 4.68], "mean_tensile_surface_stress_averaged_over_directions_N_per_m": 2.0, "outer_atoms_move_out_from_slab_middle_A": [{"In": 0.03}, {"Sc": 0.0}]}, "structure": {"cell": {"a": 3.224, "c": 25.209}, "sites": [["Sc", "4e", 0, 0, 0.1492], ["Sc", "4f", "1/3", "2/3", 0.0497], ["In", "2c", "1/3", "2/3", 0.25], ["N", "2a", 0, 0, 0], ["N", "4f", "1/3", "2/3", 0.605]], "relaxed_in": "r²SCAN", "starting_structure": "a calculated one from the Open Quantum Materials Database", "slab": {"atoms": 16, "thickness_A": 25.2, "surface_cell": {"a": 3.22, "b": 3.22, "gamma": 120.0}}}, "ground_state": {"method": "r²SCAN", "program": "dft", "energy_above_hull_meV_per_atom": 0, "magnetic_order": "none"}, "run_times": {"this_property": ["The learned potential PET-OMat, first guess at the structure, which DFT may not use (16 atoms): 10 s on 4 vCPUs (AMD EPYC).", "The learned potential PET-OMat, screening and relaxations of candidate slabs, 4 runs: from 47 s (at most 112 atoms, 1 face) to 2.1 min (at most 112 atoms, 12 faces) on 16 vCPUs (AMD EPYC), summing to 5.5 min.", "r²SCAN relaxation in a fixed cell, 3 runs (cell with vacuum): from 18 s (16 atoms, 144 k-points, 5 steps) to 4.0 min (64 atoms, 24 k-points, 5 steps) on 16 vCPUs (AMD EPYC), summing to 6.2 min.", "r²SCAN single point, 4 runs (16 atoms): from 27 s (867 k-points) to 5.6 min (1,224 k-points) on 4 vCPUs, summing to 11 min.", "r²SCAN single point, 2 runs (64 atoms, 51 k-points, cell with vacuum): 96 s to 4.1 min each on 16 vCPUs (AMD EPYC).", "Together these used 5.4 vCPU-hours.", "These runs were for 3 cuts of its faces together."]}}